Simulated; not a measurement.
{"formula": "Sm3AgSiS7", "space_group": "P6_3", "property": "refractive index and optical absorption", "method": {"name": "r²SCAN by independent particles, moved to HSE06's gap, without excitons, local fields, phonons or spin–orbit coupling", "program": "our DFT code"}, "notes": ["The 4f electrons of Sm are held in the core, so every transition from or to them is missing, and the real crystal can absorb light below these onsets.", "The onsets share the error of HSE06's gap. In our tests on 80 compounds of Cu or Ag, HSE06 missed the measured gap by 0.35 eV on average, and was usually too narrow.", "Coordinates of k are in the reciprocal axes of the conventional cell.", "The remaining notes are on the crystal's structure and ground state.", "Sm is calculated as trivalent, with its 4f electrons held in the core, so their moment and levels are left out. Its PAW file is pslibrary's, regenerated with an added f projector that was set by agreement with VASP.", "Sm's empty 4f level may really lie below the conduction band, and narrow the gap.", "r²SCAN puts Cu's and Ag's filled d levels too high, so such a compound's gap is typically 0.6 to 1.1 eV too narrow, and can close."], "values": {"refractive_index_at_long_wavelengths": 2.57, "electronic_permittivity": 6.62, "refractive_index_at_589_nm": 2.73, "refractive_index_at_589_nm_by_polarisation": {"across c": 2.74, "along c": 2.69}, "birefringence_at_long_wavelengths": 0.043, "birefringence_at_589_nm": 0.059, "abbe_number": 13, "onset_of_direct_absorption_at_1_per_μm_eV": 3.14, "onset_above_band_gap_eV": 0.51, "onset_of_direct_absorption_at_10_per_μm_eV": 3.75, "direct_absorption_at_589_nm_per_μm": 0, "efficiency_of_an_ideal_solar_cell_0.5_μm_thick_by_direct_absorption_percent": 3.5}, "structure": {"cell": {"a": 10.209, "c": 5.711}, "sites": [["Ag", "2a", 0, 0, 0], ["Sm", "6c", 0.1243, 0.36, 0.4537], ["Si", "2b", "1/3", "2/3", 0.8632], ["S", "2b", "1/3", "2/3", 0.231], ["S", "6c", 0.093, 0.2697, 0.9703], ["S", "6c", 0.1139, 0.5898, 0.7167]], "relaxed_in": "r²SCAN", "starting_structure": "a calculated one from the Materials Project"}, "ground_state": {"method": "r²SCAN", "program": "our DFT code", "energy_above_hull_meV_per_atom": 0, "magnetic_order_without_4f_moments": "none"}, "notes_on_the_results": {"notes": ["Every transition is moved up by 0.57 eV, which makes the least direct gap 2.84 eV, as in HSE06. The band gap in HSE06 is 2.64 eV, and without phonons nothing is absorbed between the two.", "The transition across r²SCAN's least direct gap, at a point near k = (0.33, 0.17, 0), is weak: its Kane energy 2|p|²/m is 0.03 eV, as a mean over polarisations (0.03 across c and 0.02 along c). The first transition at that point whose mean Kane energy is 1 eV or more lies 1.28 eV higher.", "Direct absorption that is under 1 per μm, but can still matter in a thick piece, begins at the least direct gap of 2.84 eV.", "Some polarisation reaches 1 per μm at 3.13 eV, and at 3.36 eV all of them do, a spread of 0.23 eV. By axis, it is first reached at 3.13 eV across c and 3.36 eV along c.", "Up to 10 eV, the mean ε₂, smoothed, has a peak of 11 at 5.8 eV.", "Sunlight (AM1.5G) offers 4.7 mA/cm² above the band gap of 2.64 eV, of which a film 500 nm thick on a mirror, with no reflection at its front, absorbs 1.6 by direct transitions. With only the radiative loss of a perfect absorber with that gap, a film's efficiency would be 3.5%."], "on_the_method": {"known_error": "We have no test with 4f electrons held in the core, and in our tests on 54 other crystals with direct gaps over 1.2 eV, it missed the refractive index measured below the gap by 3% on average."}}, "run_times": {"this_property": ["Our DFT code, HSE06 single point with band energies (24 atoms, 36 k-points, bands at 4 k-points): 7.7 min on 16 vCPUs (AMD EPYC).", "Our DFT code, r²SCAN single point with independent-particle optics, 2 runs (24 atoms, 45 k-points): 51 s (1 k-point for the optics, 70 empty bands) and 14 min (127 empty bands) on 4 vCPUs (AMD EPYC).", "Together these used 3.0 vCPU-hours."]}}